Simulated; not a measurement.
{"formula": "GaN", "space_group": "P6_3mc", "property": "a dopant's or impurity's charge states, levels and formation energy", "of": {"defect": "As on Ga's site"}, "series": ["Guests on Ga's site in GaN (P6_3mc)", "As on Ga's site in different crystals"], "results": {"r²SCAN": {"method": {"name": "r²SCAN supercell at one k-point, searched from several starting structures in PBEsol, corrected for its size, and set against HSE06's band edges, with the energies of the states that are stable or nearly so from a larger supercell of 140 atoms", "program": "VASP 6.6.1 for the supercells and the alignment of the band edges, and our DFT code for the host's permittivities, gap in HSE06 and competing phases, with our own scripts for the search, the relaxations and the size correction", "known_error": "As it's run here, against 16 measured levels of s and p elements on a site (12 in Si or Ge), this method was 0.09 eV off on average, or 7% of the gap (34% at worst), where guessing mid-gap is 31% off. That passed our mark. It gave no value for 2 more. The tests of the method as it's run here weren't blind: the calculation, and our rules for which values count, were refined after results on those cases had been seen, though nothing was fitted to them. Formation energies were checked only for 8 interstitial 3d metals in Si, and were 0.43 eV (16%) from measured ones on average, and mostly too low.", "formation_energies": "They are VASP's, all shifted by under 0.01 eV, which is our DFT code's difference from it on single points at a charge of +2, each with its own elements. That is because VASP's PAW files here are lighter."}, "values": {"host_band_gap_in_HSE06_eV": 3.21, "stable_charges": null, "transition_levels": [{"charges": "+2/+1", "above_valence_band_eV": null, "below_conduction_band_eV": null}], "formation_energy_with_fermi_level_at_valence_band_top_eV": {"+2": -0.42, "+1": null}, "formation_energy_with_fermi_level_in_mid_gap_eV": 2.79, "growth_for_these_energies": {"favours_the_defect": "most", "chemical_potentials_from_elements_at_0_K_eV": {"As": -0.63, "Ga": -0.27}, "in_equilibrium_with": ["N₂ gas at 1000 K and 1 bar", "solid GaAs from the Materials Project"]}}, "bader_charges": {"method": "Bader's partition of r²SCAN's density in our DFT code, on VASP's structures and spins, in units of e. They are usually much smaller than formal charges.", "by_the_cell's_charge": {"+2": {"guest": 2.23, "atom_that_it_replaces": 1.67, "nearest_neighbours": [{"element": "N", "count": 4, "mean_charge": -1.57, "in_the_perfect_crystal": -1.67}]}, "0": {"guest": 1.33, "atom_that_it_replaces": 1.67, "nearest_neighbours": [{"element": "N", "count": 3, "mean_charge": -1.58, "in_the_perfect_crystal": -1.67}]}}}, "second_code": {"method": "Our DFT code repeated the stable states in r²SCAN as single points on VASP's structures and spins, with its own PAW files and its own energies of the elements. It then searched each for a lower electronic state, with the spin free and the atoms held. The structures, the band edges, any change in a larger supercell and any hydrogen-like estimate are taken from the first calculation, so those aren't checked.", "formation_energy_from_the_elements_in_mid_gap": {"VASP_eV": 2.42, "dft_eV": 2.42, "difference_as_percent": 0.0}, "search_by_charge": {"+2": "It found no state more than 0.05 eV lower.", "0": "It found no state more than 0.05 eV lower."}}}, "HSE06": {"method": {"name": "HSE06 supercell at one k-point, with the atoms relaxed from where r²SCAN left them after a search in PBEsol, and corrected for its size, with r²SCAN's changes of energy in a larger supercell of 140 atoms", "program": "Our DFT code, after the semilocal runs in VASP 6.6.1, with our own scripts for the search, the relaxations and the size correction", "known_error": "As it's run here, against 18 measured levels of s and p elements on a site (13 in Si or Ge), this method was 0.08 eV off on average, or 9% of the gap (36% at worst), and mostly too high, where guessing mid-gap is 32% off. That passed our mark. The tests of the method as it's run here weren't blind: the calculation, and our rules for which values count, were refined after results on those cases had been seen, though nothing was fitted to them."}, "values": {"host_band_gap_eV": 3.21, "stable_charges": null, "transition_levels": [{"charges": "+2/0", "above_valence_band_eV": null, "below_conduction_band_eV": null}]}}, "DD-RSH-CAM": {"method": {"name": "DD-RSH-CAM supercell at one k-point, with the atoms relaxed from where r²SCAN left them after a search in PBEsol, and corrected for its size, with r²SCAN's changes of energy in a larger supercell of 140 atoms", "program": "Our DFT code, after the semilocal runs in VASP 6.6.1, with our own scripts for the search, the relaxations and the size correction", "known_error": "As it's run here, against 16 measured levels of s and p elements on a site (13 in Si or Ge), this method was 0.10 eV off on average, or 10% of the gap (42% at worst), and mostly too high, where guessing mid-gap is 31% off. That passed our mark. It gave no value for 2 more. The tests of the method as it's run here weren't blind: the calculation, and our rules for which values count, were refined after results on those cases had been seen, though nothing was fitted to them."}, "values": {"host_band_gap_eV": 3.63, "stable_charges": null, "transition_levels": [{"charges": "+2/0", "above_valence_band_eV": null, "below_conduction_band_eV": null}]}}}, "agreement": "No functional gave this defect settled charges or levels, so there are none to compare.", "formation_energy_from_the_elements_in_mid_gap": {"about": "The guest comes from its element at 0 K, and any atom that it replaces returns to its own, so no compound limits their chemical potentials. The Fermi level is in the middle of HSE06's gap, and each method has its own lowest charge there. The elements have r²SCAN's structures and magnetic orders in each method, but for weak moments and moves worth under 0.05 eV, and any change that r²SCAN found in a larger supercell is added in each. Unless it's noted otherwise, the r²SCAN and rev-vdW-DF2 values are VASP's, shifted by our DFT code's difference from it on single points in r²SCAN. The HSE06 value comes from the same code and supercells as its levels, with no dispersion forces. The rev-vdW-DF2 value comes from single points in VASP on r²SCAN's structures and spins, at each charge within 0.5 eV of the lowest in r²SCAN. HSE06's and rev-vdW-DF2's formation energies haven't been checked against measurements.", "r²SCAN": {"program": "VASP, shifted towards our DFT code", "charge": 2, "energy_eV": 2.42}, "HSE06": {"program": "our DFT code", "charge": 2, "energy_eV": 2.25, "by_charge_with_fermi_level_at_valence_band_top_eV": {"+2": -0.96}}, "rev-vdW-DF2": {"program": "VASP, shifted towards our DFT code", "charge": 2, "energy_eV": 2.4}, "agreement": {"on_the_sign": "they agree", "spread_eV": 0.17, "spread_as_percent_of_the_mean_size": 7}}, "explaining_quantities": {"about": "These are for the first supercell, and the charges that came out stable, except those whose energy is only an estimate. Each functional relaxes from the last one's structure, and stops once it's predicted to gain under 8 meV more (16 in r²SCAN, after its first step), so distances may be a few hundredths of an Å off its own minimum, or still the last one's. One k-point can split bonds that should be equal, by as much as 6% for a soft centre in a narrow gap, and so a splitting of that size doesn't show a real distortion. A guest's move off its site may be false too. Orbitals are Kohn–Sham ones at the supercell's one k-point, which misses the band edges, and count from that functional's own valence-band top with no correction for the cell's charge, so they aren't transition levels. The nearest atoms needn't all be bonded.", "host_band_edges_on_r²SCAN's_structure_with_the_mean_potentials_aligned": {"r²SCAN": {"valence_band_top_eV": 0.0, "conduction_band_bottom_eV": 2.33}, "HSE06": {"valence_band_top_eV": -0.56, "conduction_band_bottom_eV": 2.65}}, "host_static_permittivity_in_r²SCAN_principal_values": [9.6, 9.6, 10.6], "r²SCAN": {"moments_and_shares": "within VASP's atomic spheres", "nearest_atoms_of_the_replaced_atom_Å": {"N": [1.95, 1.95, 1.95, 1.95]}, "by_charge": {"+2": {"is_settled": false, "no_atom_moved_in_this_functional": true, "nearest_atoms_Å": {"N": [1.83, 1.84, 1.83, 1.84]}, "guest_off_its_site_Å": 0.0, "largest_move_of_a_host_atom_Å": 0.12, "the_cell's_moment_μB": 0, "highest_filled_orbital": {"eV": -0.26, "percent_on_the_guest": 0}, "lowest_empty_orbital": {"eV": 2.89, "percent_on_the_guest": 10}}, "0": {"is_settled": false, "nearest_atoms_Å": {"N": [1.94, 1.94, 1.95, 2.73]}, "guest_off_its_site_Å": 0.01, "largest_move_of_a_host_atom_Å": 0.78, "the_cell's_moment_μB": 0, "highest_filled_orbital": {"eV": 1.18, "percent_on_the_guest": 17}, "lowest_empty_orbital": {"eV": 3.31, "percent_on_the_guest": 4}}}}, "HSE06": {"moments_and_shares": "Hirshfeld's and Voronoi's, in our DFT code", "nearest_atoms_of_the_replaced_atom_Å": {"N": [1.95, 1.95, 1.95, 1.95]}, "by_charge": {"+2": {"is_settled": false, "nearest_atoms_Å": {"N": [1.83, 1.83, 1.83, 1.83]}, "guest_off_its_site_Å": 0.01, "largest_move_of_a_host_atom_Å": 0.13, "the_cell's_moment_μB": 0, "highest_filled_orbital": {"eV": -0.3, "percent_on_the_guest": 0}, "lowest_empty_orbital": {"eV": 3.88, "percent_on_the_guest": 6}}, "0": {"is_settled": false, "nearest_atoms_Å": {"N": [1.92, 1.92, 1.93, 2.74]}, "guest_off_its_site_Å": 0.0, "largest_move_of_a_host_atom_Å": 0.78, "the_cell's_moment_μB": 0, "highest_filled_orbital": {"eV": 1.26, "percent_on_the_guest": 18}, "lowest_empty_orbital": {"eV": 4.2, "percent_on_the_guest": 4}}}}, "DD-RSH-CAM": {"moments_and_shares": "Hirshfeld's and Voronoi's, in our DFT code", "nearest_atoms_of_the_replaced_atom_Å": {"N": [1.95, 1.95, 1.95, 1.95]}, "by_charge": {"+2": {"is_settled": false, "nearest_atoms_Å": {"N": [1.82, 1.82, 1.82, 1.82]}, "guest_off_its_site_Å": 0.01, "largest_move_of_a_host_atom_Å": 0.14, "the_cell's_moment_μB": 0, "highest_filled_orbital": {"eV": -0.31, "percent_on_the_guest": 0}, "lowest_empty_orbital": {"eV": 4.45, "percent_on_the_guest": 5}}, "0": {"is_settled": false, "nearest_atoms_Å": {"N": [1.91, 1.91, 1.91, 2.78]}, "guest_off_its_site_Å": 0.02, "largest_move_of_a_host_atom_Å": 0.8, "the_cell's_moment_μB": 0, "highest_filled_orbital": {"eV": 1.36, "percent_on_the_guest": 20}, "lowest_empty_orbital": {"eV": 4.72, "percent_on_the_guest": 3}}}}}, "structure": {"host": {"relaxed_in": "r²SCAN", "relaxed_by": "our DFT code", "cell": {"a": 3.184, "c": 5.184}, "sites": [["Ga", "2b", "1/3", "2/3", 0], ["N", "2b", "1/3", "2/3", 0.3768]], "starting_structure": "a calculated one from the Materials Project"}, "defect_in_r²SCAN": {"supercell_vectors_Å": [[9.552, 0.0, 0.0], [4.776, 8.272, 0.0], [0.0, 0.0, 10.369]], "the_16_nearest_atoms_from_the_guest_by_charge_Å": {"+2, not settled": [["N", 0.0, 1.73, -0.61], ["N", 1.5, -0.87, -0.61], ["N", -1.5, -0.87, -0.61], ["N", 0.0, 0.0, 1.84], ["Ga", 0.0, 1.87, 2.59], ["Ga", 1.63, -0.95, 2.59], ["Ga", -1.63, -0.95, 2.59], ["Ga", -3.21, 0.03, 0.01], ["Ga", 0.0, 1.83, -2.64], ["Ga", -1.63, 2.77, 0.02], ["Ga", 1.58, -0.92, -2.64], ["Ga", 3.21, 0.03, 0.01], ["Ga", 1.63, 2.77, 0.01], ["Ga", -1.58, -2.8, 0.01], ["Ga", -1.59, -0.92, -2.64], ["Ga", 1.59, -2.8, 0.02]], "0, not settled": [["N", 1.56, -0.89, -0.73], ["N", 0.0, 1.8, -0.73], ["N", -1.57, -0.89, -0.73], ["N", -0.01, 0.01, 2.73], ["Ga", 1.58, -2.75, 0.0], ["Ga", -1.59, -2.75, 0.0], ["Ga", 3.18, 0.01, 0.0], ["Ga", 1.59, 2.76, 0.0], ["Ga", -3.19, 0.01, 0.0], ["Ga", -1.6, 2.76, 0.0], ["Ga", 1.56, -0.9, -2.71], ["Ga", -0.01, 1.82, -2.71], ["Ga", -1.58, -0.91, -2.71], ["Ga", 1.62, -0.93, 2.69], ["Ga", -1.63, -0.93, 2.69], ["Ga", -0.01, 1.88, 2.69]]}}}, "notes": {"on all the methods": ["Charges from +2 to 0 were calculated, in a supercell of 72 atoms whose images lie 9.6 Å apart. There, at one mean-value k-point, away from Γ, VASP relaxed 34 defect structures with PBEsol, and then, with r²SCAN, the best at each charge that the defect held. A relaxation stops, often at its first step in the second functional, once it is predicted to gain under 4 meV more in the first or 8 meV in the second (16 after its first step), and that gain is counted. One that runs out of steps may have up to 50 meV left. The size correction (after Kumagai and Oba) uses a static permittivity of 9.6 to 10.6 by axis. Of the structures in PBEsol, 20 began from random distortions, at charges of +2, +1 and 0. Where PBEsol left other forms near the best there, the lowest few were relaxed in r²SCAN too. Last, three in PBEsol began from the best structure of a nearby charge. That stage found no clearly lower state that is counted.", "No run was made at a negative charge, since the search stops where PBEsol shows no level of the defect's own for more electrons, so such a state isn't ruled out.", "Only the nearest neighbours are listed, so longer bonds may be left out.", "Every value leaves out spin–orbit coupling, which in r²SCAN hardly changes the host's gap.", "The host was relaxed with its symmetry kept. On a coarser k-mesh that both codes took, VASP's gap with the supercell's PAW files differs from our DFT code's in HSE06 by −0.009 eV (−0.3%), and in DD-RSH-CAM by −0.003 eV (−0.1%).", "DD-RSH-CAM's share of exact exchange comes from the electronic permittivity in r²SCAN, and wasn't made self-consistent. Fitted to the screening in the random-phase approximation on r²SCAN's bands, its inverse range is 1.44 Å⁻¹.", "The search can still miss a lower structure. In 91 settled defects of a random sample, twelve further random starting structures at each charge that they held lowered the least energy at some Fermi level by over 0.1 eV in 11, in r²SCAN's first supercell. The median of those falls was 0.4 eV (17% of the gap), and the largest 1.9 eV. Counting unstable charges too, 27 of 424 states fell by over 0.1 eV. This record's values include no such further random structures.", "To scale any error here, 0.1 eV is 3.1% of this crystal's gap in HSE06. The tests and other runs of ours that the methods' notes cite mostly used earlier builds of the programs."], "on r²SCAN": ["Aligned by the mean electrostatic potential, HSE06's valence-band top lies 0.56 eV below r²SCAN's, and its conduction-band bottom 0.32 eV above r²SCAN's, whose gap is 2.33 eV with the supercell's settings. Unless it is said below, a deep level stays put while those edges move, so its depth changes by that edge's shift.", "With r²SCAN, VASP also relaxed the states that are stable or nearly so in a larger supercell, of 140 atoms whose images lie 12.2 Å apart, and corrected them likewise. That changed their energies by −0.12 eV at +2 and +0.04 eV at 0. The results include those changes, while the structures are the first cell's. Any other charge takes the change of the nearest one that was repeated. Counting from the valence-band top, the first cell alone gave (+2/0) unsettled at 2.59 eV. A still larger cell might move the formation energy by up to as much again, either way.", "The level (+2/+1) isn't settled: at a charge of +1, the search for a trapped electron found, as its lowest, one that has at most a quarter of its orbital on any one atom, and whose depth this method can't give. Such a carrier can still be a small polaron that one atom shares with its neighbours. By r²SCAN or r²SCAN+rVV10, with the self-interaction taken out, most that we examined had over two thirds of their orbital on seven atoms. Whatever that state's energy, the charges +2 and 0 cross 2.67 eV above the valence-band top and 0.54 eV below the conduction-band bottom.", "At a charge of +2, it has 4 N at 1.83 Å, where Ga had 4 N at 1.95 Å. At a charge of 0, it has 3 N at 1.94 Å, where Ga had 4 N at 1.95 Å (of which 1 N is now 2.73 Å away), and one N atom has moved 0.8 Å away from the defect's site.", "These further numbers aren't settled. A state at a charge of +1 isn't counted, since a carrier might trap itself more deeply. If it is counted, then by r²SCAN's own states, at +2, +1 and 0, the metastable (+2/+1) lies 0.45 eV below the conduction-band bottom. At a charge of +1 the search for a trapped electron found one that is bound by 0.75 eV, but only 24% of it lies on its leading atom. The distortion that traps the electron costs 0.98 eV, so that its light would peak at 1.48 eV.", "Whether a charge more negative than +1 is stable isn't known, since that turns on an energy that this method can't give.", "These numbers aren't settled, and are only for information. The charges that came out stable are +2 and 0. With the Fermi level at the valence-band top, the formation energy came out at 2.68 eV or less at a charge of +1 and 4.92 eV at 0. A bound isn't a run's energy, but that of the next charge with a weakly bound carrier added. Counted from the valence-band top, the runs put the level (+2/0) at 2.67 eV.", "N₂ is taken as no richer than at 1000 K and 1 bar, and all else is at 0 K. With the Fermi level less than 0.21 eV above the valence-band top its energy is below zero, so it would form until it had pushed the Fermi level back.", "HSE06 often makes so wide a gap too narrow, by a few tenths of an eV or, in the widest, by over 2 eV, so levels may lie further from one edge or both than is given, and one just inside the true gap may be missed. The edges' error also passes into the formation energies of charged states, and of those with a shallow or localised carrier.", "The chemical potentials rest on energies at 0 K in r²SCAN, by our DFT code, of the elements, the host and any competing phases, each relaxed within its symmetry and searched for lower magnetic states in small cells. Those phases were picked from lists of known and predicted crystals by earlier calculations and learned potentials' estimates, so one may have been missed. Unmeasured cells that seem to be only the host with a little of the guest weren't counted."], "on HSE06": ["Our DFT code then relaxed the perfect cell and three of the defect's structures in HSE06, on the same lattice. The perfect cell's atoms hardly moved. The valence-band top and the gap of 3.21 eV are HSE06's by our DFT code for the crystal's own cell, whose atoms were relaxed likewise, but on a k-mesh and with its symmetry kept. That hardly changed the gap.", "At each structure's end our DFT code searched for a lower electronic state, with the net spin free. The atoms were held in that search, so it can miss a state that is lower only once they have moved. For the states that count it found none more than 0.03 eV lower.", "With r²SCAN, VASP also relaxed the states that are stable or nearly so in a larger supercell, of 140 atoms whose images lie 12.2 Å apart, and corrected them likewise. That changed their energies by −0.12 eV at +2 and +0.04 eV at 0. HSE06 wasn't run in that cell, and its energies at those charges are given the same changes. Any other charge takes the change of the nearest one that was repeated.", "As the Fermi level rises through the gap, the defect's charge seems to go from +2 to 0. (+2/0) isn't settled: at a charge of +1, the search for a trapped electron found, as its lowest, one that has at most a quarter of its orbital on any one atom, and whose depth this method can't give. Such a carrier can still be a small polaron that one atom shares with its neighbours. By r²SCAN or r²SCAN+rVV10, with the self-interaction taken out, most that we examined had over two thirds of their orbital on seven atoms. Whatever that state's energy, the charges +2 and 0 cross 2.74 eV above the valence-band top and 0.47 eV below the conduction-band bottom. The charge of 0 may not be stable at all, since the state at a charge of +1 may lie lower. No negative state was found to be stable in the gap.", "Counting from the valence-band top, the study from r²SCAN's energies, in the same gap, has (+2/0) unsettled at 2.67 eV. Not all of that study's levels are settled.", "At a charge of +2, it has 4 N at 1.83 Å, where Ga had 4 N at 1.95 Å. At a charge of 0, it has 3 N at 1.93 Å, where Ga had 4 N at 1.95 Å (of which 1 N is now 2.74 Å away), and one N atom has moved 0.8 Å away from the defect's site.", "The defect's own relaxation in HSE06 gained 0.02 eV at +2 and 0.02 eV at 0.", "These further numbers aren't settled. A state at a charge of +1 isn't counted, since a carrier is held only weakly or loosely, and a distortion that wasn't calculated might trap it. If it is counted, then by HSE06's own states, at +2, +1 and 0, the metastable (+2/+1) lies 0.22 eV below the conduction-band bottom, and the uncounted state at a charge of +1 misses being stable by 0.25 eV.", "HSE06 often makes so wide a gap too narrow, by a few tenths of an eV or, in the widest, by over 2 eV, so levels may lie further from one edge or both than is given, and one just inside the true gap may be missed."], "on DD-RSH-CAM": ["Our DFT code then relaxed the perfect cell and three of the defect's structures in DD-RSH-CAM, on the same lattice. The perfect cell's atoms hardly moved. The valence-band top and the gap of 3.63 eV are DD-RSH-CAM's by our DFT code for the crystal's own cell, whose atoms were relaxed likewise, but on a k-mesh and with its symmetry kept. That hardly changed the gap. DD-RSH-CAM's share of exact exchange falls from 100% at short range to 18% at long range, which is the inverse of the crystal's electronic permittivity, and is half way between at 0.3 Å.", "At each structure's end our DFT code searched for a lower electronic state, with the net spin free. The atoms were held in that search, so it can miss a state that is lower only once they have moved. For the states that count it found none more than 0.03 eV lower.", "With r²SCAN, VASP also relaxed the states that are stable or nearly so in a larger supercell, of 140 atoms whose images lie 12.2 Å apart, and corrected them likewise. That changed their energies by −0.12 eV at +2 and +0.04 eV at 0. DD-RSH-CAM wasn't run in that cell, and its energies at those charges are given the same changes. Any other charge takes the change of the nearest one that was repeated.", "As the Fermi level rises through the gap, the defect's charge seems to go from +2 to 0. (+2/0) isn't settled: at a charge of +1, the search for a trapped electron found, as its lowest, one that has at most a quarter of its orbital on any one atom, and whose depth this method can't give. Such a carrier can still be a small polaron that one atom shares with its neighbours. By r²SCAN or r²SCAN+rVV10, with the self-interaction taken out, most that we examined had over two thirds of their orbital on seven atoms. Whatever that state's energy, the charges +2 and 0 cross 3.21 eV above the valence-band top and 0.42 eV below the conduction-band bottom. The charge of 0 may not be stable at all, since the state at a charge of +1 may lie lower. No negative state was found to be stable in the gap.", "Counting from the valence-band top, the study from r²SCAN's energies, in HSE06's gap of 3.2 eV, has (+2/0) unsettled at 2.67 eV. Not all of that study's levels are settled.", "At a charge of +2, it has 4 N at 1.82 Å, where Ga had 4 N at 1.95 Å. At a charge of 0, it has 3 N at 1.91 Å, where Ga had 4 N at 1.95 Å (of which 1 N is now 2.78 Å away), and one N atom has moved 0.8 Å away from the defect's site.", "The defect's own relaxation in DD-RSH-CAM gained 0.02 eV at +2 and 0.03 eV at 0.", "These further numbers aren't settled. A state at a charge of +1 isn't counted, since a carrier is held only weakly or loosely, and a distortion that wasn't calculated might trap it. If it is counted, then by DD-RSH-CAM's own states, at +2, +1 and 0, the metastable (+2/+1) lies 0.13 eV below the conduction-band bottom, and the uncounted state at a charge of +1 misses being stable by 0.30 eV."]}, "run_times": ["HSE06 single point, with a search for lower states, in our DFT code (72 atoms): 183 s on 8 vCPUs (AMD EPYC).", "HSE06 relaxation, with a search for lower states, in our DFT code (72 atoms): 93 s on 8 vCPUs (AMD EPYC).", "HSE06 band edges of the host in our DFT code (4 atoms): 6 s on 16 vCPUs (AMD EPYC).", "HSE06 relaxation of the host's own cell in our DFT code (4 atoms): 14 s on 8 vCPUs (Intel Xeon).", "HSE06 band edges of the host in our DFT code (4 atoms): 13 s on 8 vCPUs (AMD EPYC).", "HSE06 relaxation, with a search for lower states, in our DFT code, 3 runs (72 atoms): 14 to 31 s each on one H200.", "DD-RSH-CAM single point, with a search for lower states, in our DFT code (72 atoms): 326 s on 8 vCPUs (AMD EPYC).", "DD-RSH-CAM relaxation, with a search for lower states, in our DFT code (72 atoms): 157 s on 8 vCPUs (AMD EPYC).", "DD-RSH-CAM band edges of the host in our DFT code (4 atoms): 7 s on 16 vCPUs (AMD EPYC).", "DD-RSH-CAM relaxation of the host's own cell in our DFT code (4 atoms): 15 s on 8 vCPUs (AMD EPYC).", "DD-RSH-CAM band edges of the host in our DFT code (4 atoms): 21 s on 8 vCPUs (Intel Xeon).", "DD-RSH-CAM relaxation, with a search for lower states, in our DFT code, 3 runs (72 atoms): 31 to 42 s each on one H200.", "HSE06 single point of a reference in our DFT code, 2 runs (2 to 4 atoms): 38 to 65 s each on 8 vCPUs (AMD EPYC).", "r²SCAN single point, with a search for lower states, in our DFT code, 3 runs (72 atoms): 39 to 83 s each on 8 vCPUs (AMD EPYC).", "r²SCAN single point of a reference in our DFT code, 2 runs (2 to 4 atoms): 4 to 7 s each on 8 vCPUs (AMD EPYC)."]}